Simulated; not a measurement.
{"formula": "Mg2InGa", "space_group": "P4/mmm", "property": "Bader charges", "method": {"name": "r²SCAN, with Bader's analysis of the density", "program": "our DFT code", "known_error": "In our tests on over 100 crystals, our DFT code's and VASP's mean charges of an element differed by 0.01 e in the median, and by about 0.3 e at most, in perchlorates, where our DFT code's match a calculation with all the electrons."}, "notes": ["A Bader charge is not an oxidation state: in a salt it's usually smaller, and in an alloy it also counts how the atoms share the space.", "Our own script averages the atoms' charges, and gives any maximum of the density on a bond between two like atoms of a non-metal or metalloid to those atoms.", "Electrons between the atoms, as in an electride, count as an atom's unless the density has a maximum there."], "caution": "The crystal's structure or ground state is in some doubt; see the notes after the results.", "structure": {"cell": {"a": 3.141, "c": 8.359}, "sites": [["Mg", "2g", 0, 0, 0.2733], ["In", "1c", 0.5, 0.5, 0], ["Ga", "1d", 0.5, 0.5, 0.5]], "relaxed_in": "r²SCAN", "starting_structure": "a calculated one from the Alexandria database"}, "values": {"mean_charges_e": {"Mg": 1.48, "In": -1.24, "Ga": -1.73}, "mean_basin_volumes_Å3": {"Mg": 7.4, "In": 35.0, "Ga": 32.7}}, "ground_state": {"method": "r²SCAN", "program": "our DFT code", "energy_above_hull_meV_per_atom": 24, "magnetic_order": "none"}, "notes_on_the_results": {"notes": ["The remaining notes are on the crystal's structure and ground state.", "The crystal's relaxation moved far from the starting structure."]}, "run_times": {"this_property": ["Our DFT code, r²SCAN single point with Bader charges (4 atoms, 2,560 k-points): 11 s on 4 vCPUs (AMD EPYC)."]}}